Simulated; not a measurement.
{"formula": "C8H3F2NO", "space_group": "P2_12_12_1", "property": "band gap", "method": {"name": "HSE06, without phonons or spin–orbit coupling, but for the values that name the coupling", "program": "dft", "known_error": ""}, "notes": ["Coordinates of k are in the reciprocal axes of the conventional cell."], "structure": {"cell": {"a": 3.624, "b": 6.138, "c": 28.57}, "sites": [["C", "4a", 0.0493, 0.1104, 0.0507], ["C", "4a", 0.0381, 0.0076, 0.1368], ["C", "4a", 0.1122, 0.8675, 0.1733], ["C", "4a", 0.1267, 0.9623, 0.0901], ["C", "4a", 0.133, 0.3901, 0.6166], ["C", "4a", 0.154, 0.4846, 0.6992], ["C", "4a", 0.2043, 0.2396, 0.582], ["C", "4a", 0.2258, 0.3332, 0.6625], ["H", "4a", 0.0023, 0.5432, 0.6078], ["H", "4a", 0.0422, 0.9115, 0.2089], ["H", "4a", 0.1827, 0.0683, 0.0173], ["O", "4a", 0.151, 0.7693, 0.4464], ["N", "4a", 0.0967, 0.6108, 0.7283], ["F", "4a", 0.1241, 0.6968, 0.353], ["F", "4a", 0.1078, 0.2887, 0.5381]], "relaxed_in": "r²SCAN+rVV10", "starting_structure": "a measured one from the Crystallography Open Database"}, "values": {"band_gap_eV": 3.8, "gap_type": "direct", "valence_top_at": "zone-boundary point k = (0, 0.5, 0)", "conduction_bottom_at": "zone-boundary point k = (0, 0.5, 0)", "least_direct_gap_eV": 3.8, "band_gap_with_spin_orbit_eV": 3.8}, "ground_state": {"method": "r²SCAN+rVV10", "program": "dft", "energy_above_hull_meV_per_atom": 391, "band_gap_eV": 2.55, "magnetic_order": "none"}, "notes_on_the_results": {"notes": ["Spin–orbit coupling doesn't change the gap in r²SCAN on this structure, and so is taken not to change HSE06's.", "The remaining notes are on the crystal's structure and ground state.", "Its volume ends 5% smaller than in the measured structure from which it began. The calculation leaves out thermal and zero-point expansion."]}, "run_times": {"this_property": ["HSE06 single point with band energies (60 atoms, 24 k-points, bands at 4 k-points): 70 s on 32 vCPUs (Intel Xeon).", "r²SCAN single point, 2 runs (60 atoms): 17 s (64 k-points) and 18 s (24 k-points) on 16 vCPUs.", "r²SCAN single point with band energies, 3 runs (60 atoms, 24 k-points): from 19 s (bands at 23 k-points) to 32 s (bands at 51 k-points) on 16 vCPUs, summing to 70 s.", "r²SCAN+SOC single point with band energies (60 atoms, 24 k-points, with a search for the band edges over many further k-points): 2.4 min on 16 vCPUs (AMD EPYC).", "Together these used 1.7 vCPU-hours.", "Of these, the runs added for a study of the band edges with spin–orbit coupling (methods run: r²SCAN, r²SCAN+SOC) used 66 vCPU-minutes.", "A calculation may also rest on runs that weren't added for it."]}}